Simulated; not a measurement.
{"property": "XPS core-level shifts at a defect", "host": "hexagonal La₂O₃", "formula": "La2O3", "space_group": "P-3m1", "defect": "Ti on a site of La", "symbol": "Ti_La(-1)", "charge": -1, "series": ["Core-level shifts of Ti in hexagonal La₂O₃", "Core-level shifts of the host's atoms around a guest on a site of La in hexagonal La₂O₃"], "method": "Every value is calculated by DFT, and not measured, in the plane-wave PAW program VASP 6.6.1. The cell has 120 sites, on a lattice from r²SCAN in our DFT code, with one mean-value k-point, a cutoff of 410 eV and the PAW files La, O and Ti_sv. The start is the lowest state of this charge in an earlier search of many sites, shapes and spins, in r²SCAN and HSE06. Its relaxation is in the meta-GGA r²SCAN, as a closed shell. That state's bonds, charges and core levels are used to choose at most three atoms, within 5.5 Å of the defect. On that structure, r²SCAN, the screened hybrid HSE06 and the GGA PBEsol give each one's binding energy as the difference of two total energies (ΔSCF), without and with a whole core hole. Its electron leaves the cell, the valence electrons relax, and the atoms and the other core electrons are held. The hole has no spin, and there is no spin–orbit coupling. Such an energy holds a constant of the PAW file, so only its shift is given, from a reference in the same supercell. Our own code aligns each cell with the perfect one by its far atoms' core levels, and takes out the potential of a charged defect's images, as Kumagai and Oba's point charges (Phys. Rev. B 89, 195205) in the crystal's calculated static permittivity. Bader charges are from critic2, with the smooth valence density summed in the whole density's basins, so they can differ from all-electron ones. The warm-ups start from neutral atoms' density, which in a charged cell draws a harmless warning from VASP's mixer (BRMIX).", "definitions": "A positive shift is to a higher binding energy. It's that between two peaks of one sample, with one Fermi level, in the limit of few defects. A defect that moves the Fermi level also moves all the peaks together, which isn't counted. A charged defect's own potential is counted, with no screening by free carriers or by a nearby defect of the other sign. The initial-state part is from the Kohn–Sham core level in the ground state, and the screening part is the rest, which is negative where the electrons screen the hole better than at the reference. The final state is the one that an SCF with a closed shell reached, and there are no satellites, widths or intensities. Few atoms lie beside a dilute defect, so a shift doesn't show that its peak could be seen. A small v is a vacancy.", "lab_check": "This method missed its lab check, whose mark was a mean miss of 25%. On 36 shifts of a host's atom with one or two known bonds changed, r²SCAN's mean miss was 0.63 eV, or 56% of the measured shifts' mean size (59% in HSE06 and 52% in PBEsol). Of the 34 that were measured at 0.3 eV or more, it gave 33 the right sign and 1 almost no shift, but it gave the smaller shift of Si–H in silicon the wrong sign. All are lines of O, C, Si, Ge or As, so no metal's line was checked, and none was measured at a lone defect in a bulk crystal. They are of the same bond at a surface, at an interface or in a film, where its strain, screening and charge differ. Our shift was too large in 13 of the 14 where our defect was charged (mostly O–H), and too small in 15 of the 22 where it was neutral. On 6 shifts between two forms of a guest, mostly in heavily doped or implanted samples, r²SCAN's mean miss was 2.55 eV (89%), with every sign right. Most of that miss is from two shifts in SiO₂ between forms of opposite charge, which it made about 2.5 times too large.", "known_error": "In our tests in r²SCAN, a cell about twice as large moved 35 shifts at 16 charged defects by a mean 0.02 eV (1.5% of their mean size) and at most 0.08, and 12 shifts at 6 neutral ones by a mean 0.04 eV (6%) and at most 0.15, at a deep defect in silicon. A cutoff of 600 eV with harder PAW files for the light elements moved 20 shifts by a mean 0.01 eV (0.7%). Like atoms' core levels in the perfect cells differ by up to 0.04 eV, and mostly by under 0.01, so a shift of under 0.1 eV means little. Searching 47 defects again, with three times the random moves, found a state that was over 0.1 eV lower at 5 of their 154 stable charges (3%), all in oxides.", "notes": ["In the search for starts, another spin was too close to this closed shell to tell which is lower."], "lines": [{"line": "Ti 2p", "atom": "Ti1", "which": "the defect's own Ti", "neighbours_in_r²SCAN": "4 O at 1.94 to 2.02 Å", "Bader_charge_in_r²SCAN_e": 1.51, "against": "the line of Ti_La(+1) in the same crystal", "shift_eV": {"r²SCAN": -2.46, "HSE06": -3.33, "PBEsol": -1.99}, "agreement_between_methods": "The three methods agree on the sign. They span 1.34 eV, or 52% of their mean size.", "parts_in_r²SCAN_eV": {"initial_state": -1.86, "screening": -0.6}, "alignment_and_images_included_in_r²SCAN_eV": -0.2, "reference_sites_in_r²SCAN": [{"neighbours": "4 O at 1.83 to 1.84 Å", "Bader_charge_e": 2.16}]}, {"line": "O 1s", "atom": "O4", "which": "the O whose bonds the defect changes most, or one of several such, which is on or near a site of its own, 2.0 Å from the nearest part of the defect", "neighbours_in_r²SCAN": "1 Ti at 1.99 Å and 5 La at 2.67 to 3.13 Å", "Bader_charge_in_r²SCAN_e": -1.4, "against": "the line of O on the same kind of site in the perfect crystal", "shift_eV": {"r²SCAN": 0.41, "HSE06": 0.36, "PBEsol": 0.43}, "shift_from_the_mean_line_of_all_its_sites_eV": {"r²SCAN": 0.15, "HSE06": 0.09, "PBEsol": 0.17}, "agreement_between_methods": "The three methods agree on the sign. They span 0.07 eV, or 18% of their mean size.", "parts_in_r²SCAN_eV": {"initial_state": 0.35, "screening": 0.06}, "alignment_and_images_included_in_r²SCAN_eV": -0.2, "reference_sites_in_r²SCAN": [{"is_this_atom's": true, "share": 0.33, "neighbours": "6 La at 2.73 Å", "Bader_charge_e": -1.44, "shift_from_the_mean_eV": -0.26}, {"share": 0.67, "neighbours": "4 La at 2.37 to 2.45 Å", "Bader_charge_e": -1.36, "shift_from_the_mean_eV": 0.13}]}, {"line": "O 1s", "atom": "O8", "which": "of the O at and around the defect, the one with the largest initial-state shift, which is on or near a site of its own, 3.3 Å from the nearest part of the defect", "neighbours_in_r²SCAN": "3 La at 2.26 to 2.36 Å", "Bader_charge_in_r²SCAN_e": -1.34, "against": "the line of O on the same kind of site in the perfect crystal", "shift_eV": {"r²SCAN": -0.58, "HSE06": -0.65, "PBEsol": -0.56}, "shift_from_the_mean_line_of_all_its_sites_eV": {"r²SCAN": -0.45, "HSE06": -0.52, "PBEsol": -0.44}, "agreement_between_methods": "The three methods agree on the sign. They span 0.09 eV, or 15% of their mean size.", "parts_in_r²SCAN_eV": {"initial_state": -0.49, "screening": -0.09}, "alignment_and_images_included_in_r²SCAN_eV": -0.2, "reference_sites_in_r²SCAN": [{"share": 0.33, "neighbours": "6 La at 2.73 Å", "Bader_charge_e": -1.44, "shift_from_the_mean_eV": -0.26}, {"is_this_atom's": true, "share": 0.67, "neighbours": "4 La at 2.37 to 2.45 Å", "Bader_charge_e": -1.36, "shift_from_the_mean_eV": 0.13}]}], "structure_in_r²SCAN": {"shape": "One Ti lies 0.92 Å from a 7-fold site of La, with 4 O at 1.94 to 2.02 Å.", "largest_force_eV_per_Å": 0.03, "nearest_and_most_shifted_atoms": {"columns": "atom, x, y and z (Å from the defect's middle), Bader charge (e), and initial-state shift (eV; La 3d, O 1s and Ti 2p) from its own site in the perfect crystal, or for one of the defect's own atoms from its reference", "rows": ["Ti1 0.000 0.000 0.000 +1.51 -1.86", "O2 1.172 1.538 -0.208 -1.36 +0.14", "O3 -0.744 -1.783 -0.224 -1.36 +0.14", "O4 1.060 -0.617 1.569 -1.40 +0.35", "O5 -0.693 0.408 -1.857 -1.37 +0.03", "La6 1.277 -2.981 0.339 +2.03 -0.10", "La7 3.225 0.389 0.351 +2.03 -0.12", "O8 -2.874 1.634 -0.270 -1.34 -0.49", "La9 -0.696 -1.825 -2.715 +2.06 -0.08", "La10 1.242 1.526 -2.711 +2.06 -0.12", "O11 -0.716 3.001 2.040 -1.42 -0.37", "O12 -2.971 -0.936 2.029 -1.42 -0.38", "O13 3.298 -1.900 -0.255 -1.37 -0.06", "La14 1.154 1.605 3.313 +2.10 +0.04", "O15 3.269 0.454 -2.063 -1.37 -0.05", "La16 -0.837 -1.845 3.332 +2.10 +0.03", "La17 -2.652 3.791 0.380 +2.08 -0.23", "La18 -4.627 0.360 0.389 +2.08 -0.24"]}, "references": {"Ti_La(+1)": "One Ti lies 0.75 Å from a 7-fold site of La, with 4 O at 1.83 to 1.84 Å."}, "primitive_cell_Å": ["3.9352 0.0000 0.0000", "-1.9676 3.4080 0.0000", "0.0000 0.0000 6.1270"], "supercell_matrix": [[2, 4, 0], [2, -2, 0], [-1, -2, -2]], "nearest_image_Å": 13.6}, "run_times": ["r²SCAN relaxation in VASP, with core levels and a triplet's single point, 2 runs (120 atoms): 2,906 to 5,585 s each on 16 vCPUs (AMD EPYC).", "r²SCAN relaxation of the perfect cell in VASP, with core levels (120 atoms): 1,021 s on 16 vCPUs (AMD EPYC).", "r²SCAN single point in VASP, and its Bader charges in critic2, 3 runs (120 atoms): 481 to 663 s each on 16 vCPUs (AMD EPYC).", "r²SCAN single points without a core hole and with each, in VASP, from a semilocal warm-up, 3 runs (120 atoms): 2,118 to 4,440 s each on 16 vCPUs (AMD EPYC).", "HSE06 single point without a core hole, in VASP, from a semilocal warm-up, 3 runs (120 atoms): 1,623 to 1,750 s each on 16 vCPUs (AMD EPYC, Intel Xeon).", "HSE06 single point with a core hole, in VASP, from a semilocal warm-up, 6 runs (120 atoms): 1,027 to 4,484 s each on 16 vCPUs (AMD EPYC, Intel Xeon).", "PBEsol single points without a core hole and with each, in VASP, from a semilocal warm-up, 3 runs (120 atoms): 471 to 1,007 s each on 16 vCPUs (AMD EPYC).", "PBEsol single point without a core hole, in VASP, from a semilocal warm-up (120 atoms): 292 s on 16 vCPUs (AMD EPYC)."]}